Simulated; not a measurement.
{"formula": "La2Ni15Cu2", "space_group": "R-3m", "property": "orbital make-up of the electronic states", "method": {"name": "r²SCAN, with Löwdin's projections of the states", "program": "our DFT code", "known_error": "In our tests on 61 crystals, our DFT code and VASP agreed within 0.05 eV on a centre and 1 point on a share nine times in ten, but another choice of orbitals often changes a share by 10 to 60% of itself, and typically moves a centre by 0.1 eV, or by 0.3 for an early metal's d and 0.7 for a metal's p."}, "notes": ["Our DFT code projects the states on free atoms' orbitals, made orthogonal by Löwdin's method, and our own script averages over energy, so counts and shares are approximate.", "A shell's centre is the mean energy of the middle 80% of its filled states, over all its element's atoms, and its marks are the means around their 10% and 90% points. Its count includes its share of the bonds, so a formally empty shell has one too.", "Energies are from the Fermi level, and states are counted down to −12 eV, or −17 for La 5d. A shell may have gaps between its marks, so its centre is a mean and needn't be a level. Weight in a distant band can pull a mark far out, and the centre too.", "Densities of states are of both spins, and are converged to about 5%, except beside narrow peaks and in dips. Those at the Fermi level are averaged over about 0.1 eV, so beside a steep edge they take in its tail.", "The rest of the states lies in shells that aren't named, such as most elements' outer s, or in no orbital, as between the atoms. Most metals' empty p shells aren't projected on, so their neighbours' counts and shares take in part of that weight.", "The d shell of La is wide enough to take in part of the neighbours' states, so its weight in the filled states and at the Fermi level can be too high.", "The f shell of La is empty in the free atom, so its count is mixed in from other states, and its weight in the filled states and at the Fermi level depends much on the projection.", "The remaining notes are on the crystal's structure and ground state.", "r²SCAN can give a metal moments that are too large, or that the real one lacks, and can choose the wrong order."], "values": {"filled_shells": {"La 5d": {"electrons_per_atom": 2.5, "centre_eV": -2.92, "lower_mark_eV": -5.3, "upper_mark_eV": -1.0}, "La 4f": {"electrons_per_atom": 0.2, "centre_eV": -1.89, "lower_mark_eV": -3.8, "upper_mark_eV": -0.5}, "Ni 3d": {"electrons_per_atom": 8.8, "centre_eV": -2.0, "lower_mark_eV": -3.7, "upper_mark_eV": -0.6}, "Cu 3d": {"electrons_per_atom": 9.7, "centre_eV": -2.96, "lower_mark_eV": -4.4, "upper_mark_eV": -1.4}}, "states_at_the_fermi_level_per_eV_per_atom": 1.0, "mean_states_per_eV_per_atom_in_ranges_from_the_fermi_level": {"−1.5 to 0 eV": 1.98, "−0.3 to 0 eV": 1.0, "0 to 0.3 eV": 0.84, "0 to 1.5 eV": 0.56}, "shares_at_the_fermi_level_percent": {"Ni 3d": 85, "La 5d": 3, "Cu 3d": 2, "the rest": 10}, "states_at_the_fermi_level_per_eV_per_atom_of_its_element": {"La 5d": 0.25, "La 4f": 0.043, "Ni 3d": 1.08, "Cu 3d": 0.18}}, "structure": {"cell": {"a": 8.367, "c": 12.068}, "sites": [["La", "6c", 0, 0, 0.3434], ["Ni", "9d", 0.5, 0, 0.5], ["Ni", "18f", 0.2884, 0, 0], ["Ni", "18h", 0.1642, 0.8358, 0.1776], ["Cu", "6c", 0, 0, 0.0973]], "relaxed_in": "r²SCAN", "starting_structure": "a calculated one from the Alexandria database"}, "ground_state": {"method": "r²SCAN", "program": "our DFT code", "energy_above_hull_meV_per_atom": 25, "magnetic_order": "ferromagnetic"}, "notes_on_the_results": {"notes": ["Within 1.5 eV of the Fermi level the density of states, per eV and atom and averaged over about 0.1 eV, is highest (2.59) at −1.35 eV. Within 1.5 eV of the Fermi level it is lowest (0.36) at +1.00 eV."]}, "run_times": {"this_property": ["Our DFT code, r²SCAN single point with density of states (19 atoms, 6×6×6 k-mesh, 11×11×11 k-mesh for the density of states, spin-polarised): 2.2 min on 16 vCPUs (Intel Xeon)."]}}